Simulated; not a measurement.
{"material": "amorphous Al₀.₈Mg₀.₂O₁.₄ on 4H-SiC", "family": "amorphous insulators on GaN and silicon carbide", "design": {"channel": "4H-SiC", "host": "Al", "guest": "Mg", "share": 0.2, "nitrogen": 0}, "what": "one cell of amorphous Al₀.₈Mg₀.₂O₁.₄", "formula": "Al40Mg10O70", "method": "Quenched from the melt with the learned potential PET-MAD, which also gave the vibrations, and relaxed with its cell in r²SCAN (our DFT code). The gap with vibrations is from one snapshot, so its difference from the gap at rest is noisy. A gap is at Γ. It passes over one filled level for every 20 anions, and up to as many empty ones that are spread over fewer than ten atoms. Our DFT code is version 0.2.0, and VASP is version 6.6.1, in our patched build r10. PET-MAD gives forces in two ways, as the gradient of its energy and by a quicker direct prediction, which needn't agree with it. This cell was quenched with the gradient, and the glasses in the method's own check against measurements with the direct forces. The optical permittivity is from r²SCAN in VASP.", "check_against_measurements": {"summary": "Barriers for holes were compared with 18 photoemission values from three groups, mostly of simple oxides on GaN. A change of insulator within one group's values was 0.63 eV off, against 1.03 eV for predicting no change, but among the metal oxides alone it was hardly better than predicting no change. Barriers for electrons failed the same check (1.6 eV off, no better than no change), and oxynitrides, the interface's own dipole and the other properties are unchecked.", "properties": {"barrier for holes": {"bar": "missed, with an error in a change of 0.63 eV, where 0.5 was allowed and predicting no change gives 1.03", "least_change_taken_as_resolved": "0.65 eV"}}, "failed": {"barrier for electrons": "an error in a change of 1.63 eV, against a bar of 0.50 and 1.60 for predicting no change"}}, "known_limit": "Against 12 measured cases on GaN and SiC, ten of this method's conduction edges were within about 0.8 eV, as often high as low. MgO's was about 3 eV too low, and that of an oxide of Al and Ti 1.5 eV too high. So a change in the barrier for electrons between insulators was no better than predicting none.", "caveats": ["By our own rule, a cell is partly crystallised if its cations' strongest Bragg peak is over half a perfect crystal's. Glassy ones have 0.15 to 0.4 of it, and some lie between.", "The hybrid's gaps of these glasses can miss those of real films by about 2 eV either way. Silica's is 9.9 eV against a measured 8.9 (Afanas'ev and Stesmans, 2000), and MgO's barriers on GaN are 2.3 eV for holes and 0.1 for electrons, against a measured 1.2 and 2.8 (Supardan and colleagues, 2019)."], "quench_ps": 13.8, "partly_crystallised": false, "density_g_cm3": 3.002, "optical_permittivity_zz": 2.723, "gap_ev": {"r2scan": 4.236, "hse06": 5.294, "dielectric_dependent_pbe0": 7.208, "dielectric_dependent_pbe0_with_vibrations": 6.779}, "cations": {"Al": {"anions_around": 4.375, "median_bond_angstrom": 1.791}, "Mg": {"anions_around": 4.6, "median_bond_angstrom": 2.029}}, "largest_force_left_ev_angstrom": 0.02, "structure_from_learned_potential": {"lattice_angstrom": [[11.071, 0.0, 0.0], [0.0, 11.071, 0.0], [0.0, 0.0, 11.071]], "sites_fractional": [["Al", 0.0859, 0.5678, 0.8438], ["O", 0.313, 0.5458, 0.0793], ["Al", 0.5099, 0.8657, 0.9428], ["O", 0.6303, 0.2597, 0.306], ["O", 0.8054, 0.0922, 0.3653], ["O", 0.2363, 0.8123, 0.1059], ["O", 0.8815, 0.011, 0.1448], ["Al", 0.6116, 0.5072, 0.2673], ["O", 0.0247, 0.8176, 0.6781], ["Al", 0.4559, 0.2809, 0.2927], ["O", 0.4239, 0.187, 0.9276], ["Mg", 0.1649, 0.3541, 0.369], ["O", 0.5833, 0.655, 0.2181], ["O", 0.0982, 0.4367, 0.9361], ["Al", 0.238, 0.4205, 0.6464], ["O", 0.6634, 0.313, 0.8324], ["O", 0.4293, 0.9637, 0.0594], ["O", 0.0716, 0.9018, 0.9439], ["O", 0.8429, 0.9294, 0.5645], ["O", 0.4888, 0.9171, 0.7983], ["O", 0.9457, 0.172, 0.5405], ["O", 0.6424, 0.7777, 0.524], ["O", 0.7018, 0.5734, 0.9319], ["O", 0.9904, 0.5628, 0.3725], ["O", 0.5232, 0.1714, 0.6958], ["Al", 0.6478, 0.1017, 0.3335], ["Al", 0.859, 0.5775, 0.9803], ["O", 0.4736, 0.2283, 0.1413], ["Al", 0.0422, 0.1076, 0.4201], ["Al", 0.7772, 0.788, 0.6082], ["Al", 0.9856, 0.8467, 0.5219], ["Mg", 0.613, 0.8511, 0.1857], ["Al", 0.9027, 0.1025, 0.7903], ["O", 0.1875, 0.0982, 0.4857], ["Mg", 0.5128, 0.4127, 0.7781], ["O", 0.7084, 0.2244, 0.5336], ["Al", 0.954, 0.475, 0.2426], ["Al", 0.4066, 0.3147, 0.0225], ["O", 0.5154, 0.8347, 0.344], ["O", 0.3435, 0.3432, 0.7415], ["O", 0.4415, 0.7243, 0.9724], ["Al", 0.7732, 0.0747, 0.5497], ["Al", 0.5833, 0.5455, 0.5825], ["O", 0.6291, 0.0767, 0.9427], ["Al", 0.8506, 0.5605, 0.494], ["O", 0.9967, 0.9563, 0.39], ["O", 0.5079, 0.4228, 0.9653], ["O", 0.7631, 0.091, 0.7161], ["Al", 0.2907, 0.9569, 0.1456], ["O", 0.1299, 0.7738, 0.4691], ["Al", 0.3105, 0.1124, 0.3885], ["O", 0.7876, 0.8222, 0.2691], ["O", 0.6533, 0.8473, 0.0129], ["O", 0.8538, 0.4129, 0.9841], ["Al", 0.5396, 0.8949, 0.4914], ["Al", 0.6906, 0.3822, 0.9738], ["Al", 0.5548, 0.2442, 0.5543], ["Al", 0.1495, 0.2145, 0.1583], ["Al", 0.1083, 0.6749, 0.3434], ["Al", 0.7006, 0.6214, 0.776], ["O", 0.7508, 0.7724, 0.764], ["O", 0.6308, 0.0393, 0.1831], ["Al", 0.7365, 0.3078, 0.1953], ["Al", 0.2982, 0.69, 0.0222], ["Al", 0.9775, 0.3274, 0.9385], ["O", 0.8613, 0.0319, 0.9253], ["O", 0.9378, 0.2638, 0.7909], ["O", 0.8875, 0.7155, 0.5134], ["O", 0.7429, 0.2298, 0.0632], ["O", 0.1777, 0.062, 0.1224], ["O", 0.6605, 0.4348, 0.1375], ["O", 0.2694, 0.4475, 0.4878], ["O", 0.0635, 0.2145, 0.3061], ["O", 0.8569, 0.3581, 0.2796], ["O", 0.9326, 0.5898, 0.8385], ["O", 0.5345, 0.3965, 0.5828], ["O", 0.1036, 0.4363, 0.2038], ["O", 0.2985, 0.076, 0.7226], ["Mg", 0.543, 0.5911, 0.0307], ["Al", 0.3669, 0.5376, 0.3984], ["O", 0.8701, 0.5734, 0.1508], ["Mg", 0.1691, 0.7202, 0.6382], ["Al", 0.8683, 0.9634, 0.2926], ["Al", 0.3855, 0.1917, 0.7756], ["O", 0.1504, 0.6688, 0.952], ["O", 0.3947, 0.8943, 0.5519], ["Mg", 0.8352, 0.2818, 0.4324], ["Mg", 0.3194, 0.823, 0.3964], ["O", 0.0391, 0.7455, 0.2104], ["O", 0.2414, 0.8396, 0.7488], ["O", 0.2562, 0.3092, 0.069], ["O", 0.9008, 0.4132, 0.5393], ["O", 0.4647, 0.4418, 0.3062], ["O", 0.3198, 0.978, 0.3034], ["O", 0.1228, 0.3127, 0.6328], ["O", 0.6234, 0.0237, 0.4746], ["O", 0.4534, 0.1861, 0.4332], ["Al", 0.1898, 0.4516, 0.0697], ["Al", 0.5118, 0.1012, 0.0498], ["O", 0.4864, 0.616, 0.4697], ["O", 0.7409, 0.5756, 0.6221], ["Mg", 0.1563, 0.1389, 0.6515], ["O", 0.1746, 0.5562, 0.7098], ["Al", 0.9658, 0.3089, 0.636], ["O", 0.0448, 0.049, 0.7502], ["Al", 0.0995, 0.9036, 0.7887], ["Al", 0.6015, 0.7004, 0.3823], ["Al", 0.3644, 0.929, 0.7074], ["Al", 0.6446, 0.1578, 0.8024], ["O", 0.2902, 0.2448, 0.2949], ["O", 0.7051, 0.5588, 0.3928], ["O", 0.5495, 0.5813, 0.7364], ["O", 0.269, 0.6487, 0.3377], ["O", 0.9041, 0.7482, 0.0217], ["Al", 0.7578, 0.0695, 0.0516], ["Mg", 0.0177, 0.0457, 0.0329], ["O", 0.0287, 0.2232, 0.0433], ["Al", 0.8809, 0.7286, 0.1808], ["Al", 0.078, 0.7811, 0.0459], ["Mg", 0.8011, 0.8523, 0.9133]]}, "structure_after_r2scan": {"lattice_angstrom": [[10.999, -0.163, 0.078], [-0.163, 11.436, -0.06], [0.078, -0.06, 10.745]], "sites_fractional": [["Al", 0.0882, 0.5654, 0.8469], ["O", 0.3168, 0.5617, 0.0705], ["Al", 0.5159, 0.8766, 0.9372], ["O", 0.6357, 0.2594, 0.3032], ["O", 0.8079, 0.083, 0.3663], ["O", 0.2333, 0.8178, 0.1074], ["O", 0.8775, 0.9838, 0.143], ["Al", 0.6179, 0.4977, 0.2641], ["O", 0.0257, 0.8222, 0.6813], ["Al", 0.4605, 0.2799, 0.294], ["O", 0.4155, 0.1867, 0.9275], ["Mg", 0.1668, 0.3457, 0.3749], ["O", 0.5846, 0.6387, 0.2114], ["O", 0.097, 0.4403, 0.9432], ["Al", 0.2385, 0.4226, 0.6451], ["O", 0.6616, 0.3223, 0.8332], ["O", 0.4275, 0.9682, 0.052], ["O", 0.0622, 0.9007, 0.9502], ["O", 0.8415, 0.9297, 0.5706], ["O", 0.4935, 0.9225, 0.7887], ["O", 0.9437, 0.175, 0.5413], ["O", 0.6407, 0.7738, 0.5223], ["O", 0.6998, 0.5721, 0.9341], ["O", 0.9884, 0.5649, 0.3831], ["O", 0.5248, 0.1805, 0.6974], ["Al", 0.648, 0.1072, 0.3422], ["Al", 0.8612, 0.5761, 0.9816], ["O", 0.4766, 0.2293, 0.1394], ["Al", 0.0356, 0.1068, 0.4161], ["Al", 0.7743, 0.791, 0.6091], ["Al", 0.9878, 0.8476, 0.5228], ["Mg", 0.6097, 0.8623, 0.1871], ["Al", 0.9043, 0.1036, 0.7902], ["O", 0.1818, 0.0989, 0.482], ["Mg", 0.51, 0.4111, 0.7702], ["O", 0.7036, 0.2111, 0.521], ["Al", 0.9559, 0.4784, 0.2485], ["Al", 0.4092, 0.3119, 0.022], ["O", 0.5116, 0.8214, 0.3388], ["O", 0.34, 0.3397, 0.7376], ["O", 0.4464, 0.7383, 0.9747], ["Al", 0.7717, 0.0697, 0.5484], ["Al", 0.5884, 0.5409, 0.5726], ["O", 0.6277, 0.0912, 0.9426], ["Al", 0.8549, 0.5618, 0.5014], ["O", 0.9961, 0.9542, 0.3903], ["O", 0.5013, 0.4273, 0.9639], ["O", 0.7637, 0.1024, 0.7153], ["Al", 0.2886, 0.9606, 0.1412], ["O", 0.1321, 0.7755, 0.469], ["Al", 0.3103, 0.1097, 0.3867], ["O", 0.7765, 0.8119, 0.2774], ["O", 0.6614, 0.8761, 0.0119], ["O", 0.8504, 0.4142, 0.9845], ["Al", 0.5381, 0.8852, 0.4896], ["Al", 0.6826, 0.4108, 0.9654], ["Al", 0.5558, 0.2457, 0.552], ["Al", 0.1569, 0.2132, 0.1558], ["Al", 0.1088, 0.6719, 0.3464], ["Al", 0.6911, 0.6236, 0.7768], ["O", 0.7455, 0.7693, 0.7688], ["O", 0.6221, 0.0405, 0.1902], ["Al", 0.7479, 0.2992, 0.1857], ["Al", 0.2961, 0.7035, 0.0171], ["Al", 0.9738, 0.3258, 0.9476], ["O", 0.8608, 0.0246, 0.9205], ["O", 0.9407, 0.2614, 0.7954], ["O", 0.8857, 0.7189, 0.5151], ["O", 0.7838, 0.201, 0.0767], ["O", 0.1818, 0.0655, 0.1179], ["O", 0.6638, 0.418, 0.1336], ["O", 0.2732, 0.4465, 0.4841], ["O", 0.0628, 0.2134, 0.3025], ["O", 0.8604, 0.3612, 0.2796], ["O", 0.9363, 0.5868, 0.8366], ["O", 0.5428, 0.3938, 0.576], ["O", 0.1088, 0.4479, 0.2135], ["O", 0.3001, 0.0777, 0.7126], ["Mg", 0.5085, 0.59, 0.0393], ["Al", 0.3673, 0.5373, 0.3903], ["O", 0.8693, 0.5711, 0.1569], ["Mg", 0.1718, 0.7258, 0.6452], ["Al", 0.862, 0.9523, 0.2977], ["Al", 0.3828, 0.1934, 0.7719], ["O", 0.1481, 0.6746, 0.951], ["O", 0.39, 0.8878, 0.5482], ["Mg", 0.835, 0.284, 0.433], ["Mg", 0.3176, 0.8218, 0.3878], ["O", 0.0352, 0.7423, 0.2161], ["O", 0.2417, 0.8479, 0.7594], ["O", 0.261, 0.322, 0.0762], ["O", 0.896, 0.4127, 0.5463], ["O", 0.465, 0.4368, 0.3006], ["O", 0.3228, 0.9783, 0.3016], ["O", 0.1226, 0.3156, 0.6241], ["O", 0.6215, 0.0129, 0.4756], ["O", 0.4567, 0.1816, 0.4322], ["Al", 0.1961, 0.4586, 0.0746], ["Al", 0.5092, 0.1039, 0.0507], ["O", 0.4879, 0.6105, 0.4657], ["O", 0.7421, 0.5737, 0.627], ["Mg", 0.155, 0.1454, 0.6511], ["O", 0.1803, 0.5573, 0.7094], ["Al", 0.9644, 0.3102, 0.6382], ["O", 0.0479, 0.051, 0.7531], ["Al", 0.0986, 0.9103, 0.7924], ["Al", 0.6042, 0.6958, 0.3745], ["Al", 0.3635, 0.9347, 0.7048], ["Al", 0.6481, 0.171, 0.8039], ["O", 0.2924, 0.24, 0.2962], ["O", 0.7045, 0.5551, 0.396], ["O", 0.5432, 0.576, 0.7321], ["O", 0.269, 0.646, 0.3361], ["O", 0.8992, 0.7399, 0.0243], ["Al", 0.7528, 0.0512, 0.0518], ["Mg", 0.0128, 0.0471, 0.0365], ["O", 0.0394, 0.222, 0.0391], ["Al", 0.8752, 0.7225, 0.1883], ["Al", 0.0729, 0.7817, 0.0493], ["Mg", 0.8153, 0.8511, 0.9146]]}, "run_times": ["r²SCAN and HSE06 on the channel's crystal in our DFT code (8 atoms): 8 s on 16 vCPUs (Intel Xeon).", "melt and quench of the insulator on the channel with PET-MAD, 10 runs (300 atoms): 950 to 1,777 s each on 16 vCPUs (AMD EPYC, Intel Xeon).", "r²SCAN relaxation of the stack in our DFT code, 10 runs (396 atoms): 153 to 339 s each on 16 vCPUs (Intel Xeon).", "melt, quench and vibrations of the glass with PET-MAD, on its energy's gradient, 6 runs (120 atoms): 5,809 to 6,019 s each on 4 vCPUs (AMD EPYC).", "r²SCAN relaxation of the glass in our DFT code, 6 runs (120 atoms): 62 to 354 s each on 16 vCPUs (AMD EPYC, Intel Xeon).", "levels of the glass in our DFT code, once with HSE06 and twice with dielectric-dependent PBE0, 6 runs (120 atoms): 157 to 385 s each on 16 vCPUs (AMD EPYC, Intel Xeon)."]}